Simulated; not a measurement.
{"formula": "TlTiF4", "space_group": "C2/c", "property": "magnetic ordering temperature, exchange couplings and magnons", "method": {"name": "r²SCAN+U (U = 1.4 eV on Ti) fit to collinear orders' energies, with a classical Monte Carlo", "program": "The DFT code and UppASD 6.0.2", "known_error": "On oxides and fluorides with a U it was mostly too low, and came within a quarter of the measured ordering temperature for 7 of 9 in our first test but only 1 of 11 in a second, where it gave 0.1 to 2 times the measured one, and it was far too high for a ferromagnetic iodide."}, "notes": ["These values belong to the calculated collinear order, which may well not be the real one, and another order would have others.", "The couplings are from the energies of collinear orders, with the relaxed crystal held. 20 runs were made, in cells of up to 24 atoms. The k-meshes have 24 to 48 points.", "The Curie–Weiss temperature is much rougher than an ordering temperature, and can have the wrong sign where couplings compete.", "A coupling's neighbours are the number of such pairs that an atom of its first site has, on average.", "With the same couplings, quantum spins S would have mean-field and Curie–Weiss temperatures (S + 1)/S times as large as these classical ones.", "With a U the couplings and magnons may still be too strong. Classical spins order too low, which can hide that in the temperature.", "The values leave out spin–orbit coupling.", "The remaining notes are on the crystal's structure and ground state.", "In our tests on five chlorides and bromides, the gap in r²SCAN with a U was up to 1.5 eV too narrow. We have tested no fluoride, whose gap may be several eV too narrow.", "With spin–orbit coupling a gap in r²SCAN+U is usually too narrow, so it needn't be nearer the real one than the gap without.", "r²SCAN+U can choose the wrong magnetic order, or give one to a crystal that really has none.", "A U can give moments to a compound with one d electron that really has none, as it does the metal SrVO₃, and VO₂, whose ions really pair."], "caution": "Some of these results are doubtful; see the notes after them.", "values": {"neel_temperature_K": 5.0, "mean_field_temperature_K": 11, "curie_weiss_temperature_K": -9.8, "model_keeps_the_order": true, "magnon_bandwidth_meV": 5.9, "fastest_magnon_speed_km_per_s": 2.5, "mean_spins_with_what_they_induce_μB": {"Ti": 1.0}, "chief_couplings": [{"pair": "Ti–Ti", "distance_Å": 3.84, "neighbours": 4, "spins": "opposed", "J_meV": -0.67}, {"pair": "Ti–Ti", "distance_Å": 5.3, "neighbours": 2, "spins": "parallel", "J_meV": 0.01}, {"pair": "Ti–Ti", "distance_Å": 5.55, "neighbours": 2, "spins": "parallel", "J_meV": 0.01}, {"pair": "Ti–Ti", "distance_Å": 7.68, "neighbours": 2, "spins": "parallel", "J_meV": 0.05}]}, "structure": {"cell": {"a": 13.408, "b": 5.304, "c": 5.552, "beta": 109.39}, "sites": [["Tl", "4e", 0, 0.2226, 0.25], ["Ti", "4c", 0.25, 0.25, 0], ["F", "8f", 0.1086, 0.367, 0.9207], ["F", "8f", 0.2082, 0.0545, 0.6669]], "relaxed_in": "r²SCAN+U (U = 1.4 eV on Ti)", "starting_structure": "a calculated one, made by putting other elements into a structure from the Materials Project or the Crystallography Open Database and relaxing it with the learned potential PET-OMat"}, "ground_state": {"method": "r²SCAN+U", "program": "dft", "energy_above_hull_meV_per_atom": 0, "magnetic_order": "antiferromagnetic"}, "notes_on_the_results": {"notes": ["They are fitted to E = −Σ J e·e over pairs of unit vectors, so a positive J favours parallel spins. There are 9 couplings, out to 7.7 Å, which take in those of longer bonds. Of the couplings, 5 are too small to tell from none, and taken as none. The fit has no separate term for one bond within that reach, at 7.68 Å, so its coupling is either missing or taken in by others. The fit misses the energies by 0.00 meV per spin, where those energies span 2.7 meV per spin.", "All of one atom's couplings add up to: Ti +2.82 meV. In such a sum each counts as positive where it favours this order. In the model, parallel spins lie 2.7 meV per spin above this order, with the structure held.", "In the model this order is stable against every small turn, so no spiral, canting or other order lies lower.", "In one direction its order has next to no stiffness, since its layers or chains are hardly coupled or since couplings cancel, and a lone layer or chain of such spins never quite orders. So the Monte Carlo's figure is only an estimate: the temperature at which the order spreads across the finite sample that was simulated, or across one of its layers. Whether and where the real crystal orders would depend on its anisotropy and on quantum fluctuations, which are left out.", "The magnons are from linear spin-wave theory without anisotropy. The long waves' speed in the slowest direction couldn't be settled."]}, "run_times": {"this_property": ["r²SCAN+U single point, 5 runs (spin-polarised): from 9 s (12 atoms, 48 k-points) to 24 s (24 atoms, 24 k-points) on 4 vCPUs, summing to 79 s.", "r²SCAN+U single point, 15 runs (24 atoms, spin-polarised): from 8 s to 21 s (both of those: 36 k-points) on 16 vCPUs, summing to 3.5 min.", "UppASD, classical Heisenberg Monte Carlo temperature scan with the model's ground state and spin waves (2 spins and 10 couplings per cell, supercells of some thousands of spins): 20 s on 16 vCPUs (Intel Xeon).", "Together these used 67 vCPU-minutes."]}}